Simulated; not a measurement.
{"formula": "Sc2Pd3Au2", "space_group": "C2/m", "property": "Mössbauer parameters", "of": {"nucleus": "197Au"}, "method": {"name": "r²SCAN", "program": "dft", "known_error": "Those of linear gold(I) were 11 to 38% too small, and those of square-planar gold(III) up to 1.9 mm/s off, most of all where the measured one is near zero."}, "notes": ["Spin–orbit coupling is left out, which can move the gradients at and beside Au. In our tests it moved some heavy elements' by next to nothing, and Bi's in Bi₂Se₃ by over half.", "Where the asymmetry is near 1, the signs and Vzz's axis say little.", "The line was fitted to shifts from −1.47 to +2.45 mm/s, so one outside that range may be further off."], "values": {"sites": {"Au": {"isomer_shift_mm_per_s": null, "quadrupole_splitting_mm_per_s": -1.13, "Vzz_1e21_V_per_m2": -9.52, "asymmetry": 0.87, "Vzz_axis": "at 44° to its shortest bond (to Pd)"}}}, "structure": {"cell": {"a": 9.214, "b": 3.929, "c": 6.546, "beta": 96.75}, "sites": [["Sc", "4i", 0.4196, 0, 0.2585], ["Pd", "2a", 0, 0, 0], ["Pd", "4i", 0.2861, 0, 0.8604], ["Au", "4i", 0.1371, 0, 0.4209]], "relaxed_in": "r²SCAN", "starting_structure": "a calculated one from the Alexandria database"}, "ground_state": {"method": "r²SCAN", "program": "dft", "energy_above_hull_meV_per_atom": 43, "magnetic_order": "none"}, "notes_on_the_results": {"notes": ["The parameters are for atoms at rest. Velocities are for the γ ray of 77.3 keV. The splitting has the sign of eQVzz, for the ground level's tabulated quadrupole moment Q of +547 mb (Stone, IAEA, INDC(NDS)-0833, 2021).", "At Au the isomer shift comes out as +3.61 mm/s.", "By Löwdin's projections in the DFT code, Au's d orbitals hold 9.64 electrons, and dxy + dx²−y² − (dxz + dyz)/2 − dz² is 0.00, with z along the axis of Vzz. These counts move charge from anions to cations, so they compare only between sites with like neighbours, and to about 0.03 electron. A positive imbalance makes Vzz more positive, but uneven p orbitals, which aren't counted, often outweigh it.", "The isomer shift is against a source in Pt, from the density at the nucleus by a straight line that is fitted to the measured shifts of 12 sites. It misses those by nearly a fifth of their range, so the shift isn't given as a value."]}, "run_times": {"this_property": ["r²SCAN single point with electric field gradients (7 atoms, 3,600 k-points): 51 s on 16 vCPUs (Intel Xeon).", "r²SCAN single point with electric field gradients on a coarser k-mesh as a check (7 atoms, 1,620 k-points): 92 s on 4 vCPUs (Intel Xeon).", "r²SCAN single point (7 atoms, 784 k-points): 25 s on 16 vCPUs (Intel Xeon).", "Together these used 26 vCPU-minutes."]}}